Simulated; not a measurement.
{"formula": "CaHfPt", "space_group": "P4/nmm", "property": "relaxed structure and formation energy", "method": {"name": "r²SCAN", "program": "dft", "known_error": "On alloys and other crystals with few anions or none in our tests, it missed measured formation enthalpies by 0.05 eV per atom and volumes by 1.5% on average. Its competing phases and elements may have used one too. Put on one zero, their energies agreed within 0.13 meV per atom in nine of ten, but about one magnetic run in fifty ended in another state."}, "notes": ["A learned potential took the relaxation's first steps, and DFT finished it. No distortion of lower symmetry was looked for, except any that an order of spins or orbitals brings, so the crystal may be unstable against one.", "The values with spin–orbit coupling rest on a further run, with no atom moved. All the others leave it out.", "The hull is built from a list of measured and predicted phases of these elements, in the same method. Most of those were relaxed by a learned potential and then loosely by DFT, which in a few left the potential's cell as it was.", "In our tests the cohesive energies of 22 transition metals missed by 0.4 eV per atom on average, and a compound carries its elements' errors in proportion.", "The states at the Fermi level are averaged over about 0.1 eV.", "The formation energy is relative to fcc Ca, hcp Hf and fcc Pt.", "Our list of phases has no other structure of this formula, so none was compared."], "structure": {"origin_choice": 2, "cell": {"a": 4.632, "c": 7.025}, "sites": [["Ca", "2c", 0.25, 0.25, 0.3726], ["Hf", "2a", 0.75, 0.25, 0], ["Pt", "2c", 0.25, 0.25, 0.8122]], "relaxed_in": "r²SCAN", "before_relaxation": {"source": "a calculated one from the Alexandria database", "space_group": "P4/nmm", "origin_choice": 2, "cell": {"a": 4.646, "c": 7.05}, "sites": [["Ca", "2c", 0.25, 0.25, 0.3711], ["Hf", "2a", 0.75, 0.25, 0], ["Pt", "2c", 0.25, 0.25, 0.8114]]}}, "values": {"formation_energy_eV_per_atom": -0.837, "energy_above_hull_meV_per_atom": 8, "cohesive_energy_eV_per_atom": 5.55, "band_gap_eV": 0.0, "states_at_fermi_level_per_eV_per_atom": 0.77, "unenhanced_sommerfeld_coefficient_mJ_per_K2_per_mol_of_atoms": 1.82, "density_g_per_cm3": 9.11, "volume_Å3_per_atom": 25.12, "magnetic_order": "none", "formation_energy_with_spin_orbit_eV_per_atom": -0.839, "band_gap_with_spin_orbit_eV": 0.0, "states_at_fermi_level_with_spin_orbit_per_eV_per_atom": 0.77, "dimensions_of_bonding": 3, "is_polar": false, "nearest_neighbours_Å": {"Hf–Pt": 2.67, "Ca–Pt": 3.09}, "neighbours": {"Ca": "5 Pt (1 at 3.09 and 4 at 3.52 Å), 4 Hf at 3.50 Å and 4 Ca at 3.73 Å", "Hf": "4 Pt at 2.67 Å, 4 Hf at 3.28 Å and 4 Ca at 3.50 Å [distorted cuboctahedron]", "Pt": "4 Hf at 2.67 Å and 5 Ca (1 at 3.09 and 4 at 3.52 Å)"}, "lowest_mixture_of_other_formulas": [{"formula": "Ca5Pt2", "space_group": "C2/c", "share_of_atoms": 0.467, "formation_energy_eV_per_atom": -0.738, "structure_is_from": "the Materials Project"}, {"formula": "Hf2Pt", "space_group": "Fd-3m", "share_of_atoms": 0.4, "formation_energy_eV_per_atom": -0.846, "structure_is_by_analogy": true}, {"formula": "HfPt", "space_group": "Cmcm", "share_of_atoms": 0.133, "formation_energy_eV_per_atom": -1.221, "structure_is_from": "the Materials Project"}], "energy_above_that_mixture_meV_per_atom": 8}, "notes_on_the_results": {"notes": ["The relaxed crystal is itself among the listed phases, one from Alexandria.", "No lower state came from starting with parallel or opposed spins."]}, "run_times": {"relaxation_and_ground_state": ["The learned potential PET-MAD, first guess at the structure, which DFT may not use (6 atoms): 11 s on 4 vCPUs (Intel Xeon).", "r²SCAN single point, 12 runs: from 8 s (6 atoms, 216 k-points, light settings) to 35 s (12 atoms, 108 k-points, spin-polarised, light settings) on 4 vCPUs (AMD EPYC), summing to 4.0 min.", "r²SCAN relaxation (6 atoms, 256 k-points, 4 steps): 16 s on 4 vCPUs (AMD EPYC).", "r²SCAN single point with band energies (6 atoms, 294 k-points, bands at 157 k-points): 24 s on 4 vCPUs (AMD EPYC).", "r²SCAN single point with density of states (6 atoms, 128 k-points, 1,024-point k-mesh for the density of states): 15 s on 4 vCPUs (AMD EPYC).", "r²SCAN+SOC single point with density of states (6 atoms, 128 k-points, 1,024-point k-mesh for the density of states): 21 s on 16 vCPUs (AMD EPYC).", "Together these used 26 vCPU-minutes."]}}